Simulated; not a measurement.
{"formula": "Sc5PTe5", "space_group": "C2/m", "property": "electric field gradients and quadrupole couplings", "method": {"name": "r²SCAN+rVV10", "program": "dft", "known_error": "In our tests on 74 crystals, 83 quadrupole couplings of various elements lay typically 10% from the measured ones, and within 25% four times in five, though small ones can be far off."}, "notes": ["The gradients are for atoms at rest. Vzz is the tensor's principal value of largest size. A coupling is the size of eQVzz/h, for the isotope's tabulated quadrupole moment Q (Stone, IAEA, INDC(NDS)-0833, 2021). A site's number counts its element's sites in the structure's order.", "Spin–orbit coupling is left out, which can move the gradients at and beside Te. In our tests it moved some heavy elements' by next to nothing, and Bi's in Bi₂Se₃ by over half."], "caution": "Some of these results are doubtful; see the notes after them.", "values": {"sites": {"Sc1": {"Vzz_1e21_V_per_m2": -0.5, "asymmetry": 0.4, "Vzz_axis": "at 90° to its shortest bond (to P)", "isotope": "45Sc", "quadrupole_coupling_size_MHz": 2.64, "highest_NQR_line_MHz": 0.556}, "Sc2": {"Vzz_1e21_V_per_m2": 1.53, "asymmetry": 0.59, "Vzz_axis": "along b (towards a neighbouring Te)", "isotope": "45Sc", "quadrupole_coupling_size_MHz": 8.14, "highest_NQR_line_MHz": 1.68}, "Sc3": {"Vzz_1e21_V_per_m2": -0.81, "asymmetry": 0.8, "Vzz_axis": "towards a neighbouring P", "isotope": "45Sc", "quadrupole_coupling_size_MHz": 4.29, "highest_NQR_line_MHz": 0.856}, "P": {"Vzz_1e21_V_per_m2": 2.96, "asymmetry": 0.27}, "Te1": {"Vzz_1e21_V_per_m2": -9.83, "asymmetry": 0.59}, "Te2": {"Vzz_1e21_V_per_m2": -3.98, "asymmetry": 0.19}, "Te3": {"Vzz_1e21_V_per_m2": 3.58, "asymmetry": 0.73}}}, "structure": {"cell": {"a": 12.814, "b": 5.752, "c": 8.087, "beta": 108.7}, "sites": [["Sc", "2a", 0, 0, 0], ["Sc", "4i", 0.3466, 0, 0.1541], ["Sc", "4i", 0.3499, 0, 0.693], ["P", "2b", 0, 0.5, 0], ["Te", "2d", 0, 0.5, 0.5], ["Te", "4i", 0.1639, 0, 0.8237], ["Te", "4i", 0.1729, 0, 0.3354]], "relaxed_in": "r²SCAN+rVV10", "starting_structure": "a calculated one from the Alexandria database"}, "ground_state": {"method": "r²SCAN+rVV10", "program": "dft", "energy_above_hull_meV_per_atom": 57, "magnetic_order": "none"}, "notes_on_the_results": {"notes": ["At Sc1, a coarser mesh of k-points changes the gradient by 7%.", "At P, Te1, Te2 and Te3, a coarser mesh of k-points may change the gradient by up to a quarter, or by 0.04 × 10²¹ V/m² where it is small."]}, "run_times": {"this_property": ["r²SCAN+rVV10 single point with electric field gradients, 2 runs (11 atoms): 15 s (288 k-points) and 27 s (784 k-points) on 16 vCPUs (AMD EPYC)."]}}